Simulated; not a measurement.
{"material": "amorphous SiO₂/largely crystalline HfO₂ with an oxide layer of 50% La and 50% Y", "family": "dipole layers between amorphous silica and largely crystalline hafnia", "design": {"dopant": "Y", "codopant": "La", "share": 50}, "added_cations_1e14_per_cm2": {"La": 3.63, "Y": 3.63}, "method": "Learned potentials made this structure. NEP89 quenched the two films, and PET-MAD relaxed them, and then, with every mass set to 25 u, melted the middle of the stack at 5000 K, held it at 3200 K for 4.5 ps, cooled it to 1400 K in 9 ps and then to 100 K, and relaxed it. r²SCAN at 500 eV (PAW, Γ point, dipole correction) then relaxed it for up to 12 steps, towards 0.12 eV/Å. Atoms tagged 0 stayed where the potentials put them, and those tagged 2 moved as one body. The undoped stacks' and crystalline oxides' values were calculated beforehand in the DFT code, with the same PAW files. A threshold shift is the vacuum step of a blank, which is the same stack with a layer of HfO₂, less this stack's.", "check_against_measurements": "This method missed its check: for six elements, differences between mean shifts were 0.32 V off, where 0.25 was allowed and predicting no change gives 0.44. That supports a large change's direction, and not its size. The other quantities are unchecked. Measured with Y alone, in other stacks: −0.14 V for 0.1 nm of its oxide, and −0.22 V for 0.7 nm (Zheng et al., IEEE Transactions on Electron Devices, 2022).", "limits": "There is no silicon channel, gate metal or fixed charge, and the layer was put at the interface by hand. The potentials have no explicit long-range electrostatics. PET-MAD's energies favour large dipoles more than r²SCAN's do, so it probably exaggerates differences between layers. The slab's free faces can set its gap. The melt's height is fixed by an assumed volume for each oxide, which the added thickness mostly repeats.", "note": "This is one small glass. Its step scatters from glass to glass by 0.6 to 1.2 V, depending on the layer, so only the mean of many is a prediction. A state's shares are as the DFT code divides it among the atoms, and another division would give other shares.", "zero_of_the_shifts": "The blank only adds HfO₂ to HfO₂, which should shift nothing, yet its vacuum step lies 0.26 ± 0.05 V from that of the stack with no layer, for an unknown cause. So the zero of these shifts is unsure by about that much, and those from the blank were mostly more negative than the measured ones.", "threshold_shift_of_all_cells_V": {"mean": -0.47, "standard_error": 0.073, "cells": 127, "mean_from_the_stack_with_no_layer": -0.209}, "r2SCAN": {"vacuum_step_hafnia_less_silica_eV": -1.572, "slab_gap_eV": 4.185, "highest_filled_state_shares": {"O": 0.95, "Si": 0.01, "Hf": 0.02, "Y": 0.01, "La": 0.01}, "lowest_empty_state_shares": {"O": 0.39, "Si": 0.0, "Hf": 0.61, "Y": 0.0, "La": 0.0}, "threshold_shift_V": 0.047, "largest_force_left_eV_per_angstrom": 0.364, "dopants": {"La": {"effective_coordination_number": 4.53, "oxygen_bond_angstrom": 2.372, "share_of_its_oxygens_on_Si": 0.6, "share_of_its_oxygens_on_Hf": 0.5}, "Y": {"effective_coordination_number": 5.4, "oxygen_bond_angstrom": 2.261, "share_of_its_oxygens_on_Si": 0.41, "share_of_its_oxygens_on_Hf": 0.59}}, "Si_O_Si_bridges": 41, "oxygens_on_one_Si": 14, "O_O_bonds": 0}, "structure_from_the_learned_potentials": {"cell_angstrom": [10.5, 10.5, 29.0], "elements": "O Si Si O O O Si O O O O Si O Si Si O Si Si O O O Si Si O O O O O O O O O Si O O O Si Si O O O Si O O O O Si O Si O Si O O O O Si O O Si Si O O Si Si O O Si O Si O O O Hf O O Hf O O Hf O O O Hf Hf Hf O O Hf O O Hf O O Hf O O O Hf O O O O O O Hf Hf O O O O O O O O O O O Hf Hf O O O O O O Hf Hf O O Hf O O Hf Hf Hf O O O O Hf O Hf Hf Hf O O O O Y La O O O La O O O O La Y La Y O Y", "tags": "11011110011110101111101110110111100101000000001100000110011111001001000012212211222112212211122211111112211121121222122111212212221122222111122111111111111111111111", "positions_angstrom": [[7.859, 2.131, 16.625], [1.771, 7.954, 9.183], [0.545, 3.571, 8.64], [8.674, 6.545, 9.513], [0.021, 4.668, 9.775], [8.492, 1.015, 11.198], [2.149, 1.272, 10.219], [4.433, 6.752, 5.053], [5.133, 9.379, 5.549], [5.873, 2.456, 14.903], [4.827, 5.504, 9.268], [8.75, 5.831, 13.093], [4.662, 5.349, 14.59], [8.955, 9.348, 6.69], [5.71, 8.412, 11.233], [5.259, 4.156, 5.109], [10.026, 6.112, 10.289], [5.572, 1.054, 14.198], [0.985, 9.36, 13.491], [0.967, 0.222, 10.331], [3.009, 3.486, 13.636], [8.358, 6.497, 7.943], [2.721, 1.863, 13.339], [3.496, 0.722, 9.454], [0.828, 9.814, 16.126], [4.256, 7.725, 7.49], [0.386, 7.474, 9.965], [0.19, 3.131, 16.273], [6.817, 6.023, 7.867], [4.644, 8.465, 12.466], [8.088, 7.015, 13.991], [6.437, 1.224, 12.818], [4.984, 0.092, 9.269], [9.848, 2.943, 7.666], [9.446, 10.3, 7.904], [6.262, 6.868, 11.176], [4.066, 5.213, 5.487], [0.554, 10.436, 14.642], [5.896, 3.523, 7.519], [5.955, 1.586, 5.594], [10.474, 4.151, 5.376], [6.244, 3.152, 5.973], [1.408, 8.662, 7.727], [2.59, 8.597, 5.486], [10.284, 9.016, 5.764], [8.441, 7.936, 7.263], [6.31, 5.23, 11.38], [1.523, 2.542, 9.373], [6.064, 0.06, 6.207], [7.864, 3.404, 5.787], [1.165, 8.214, 6.193], [2.559, 4.74, 5.039], [1.379, 4.453, 7.543], [6.009, 0.94, 10.207], [2.579, 1.746, 11.727], [1.242, 4.994, 5.991], [0.971, 6.608, 6.022], [2.439, 6.503, 8.94], [3.835, 4.911, 13.258], [6.995, 0.584, 11.458], [5.171, 9.038, 9.819], [6.79, 4.375, 10.041], [9.262, 3.897, 6.451], [3.867, 6.323, 8.28], [2.57, 8.648, 10.353], [5.434, 0.229, 7.707], [4.122, 8.143, 5.892], [9.749, 6.246, 11.868], [6.134, 4.733, 8.581], [9.126, 5.378, 7.093], [7.634, 10.082, 6.05], [3.843, 5.244, 7.086], [3.473, 2.59, 18.543], [5.604, 7.71, 22.144], [5.602, 10.433, 21.95], [0.262, 2.233, 18.015], [9.103, 7.709, 22.142], [7.355, 5.223, 23.905], [8.647, 6.301, 15.931], [7.493, 9.046, 20.128], [9.106, 10.432, 21.951], [0.352, 2.782, 23.955], [9.103, 3.93, 23.532], [8.947, 5.101, 19.808], [7.491, 2.296, 18.611], [3.852, 5.224, 23.906], [9.101, 2.459, 22.142], [3.946, 7.402, 18.093], [3.852, 8.032, 23.957], [7.353, 2.782, 23.961], [9.236, 10.105, 19.83], [0.357, 1.092, 20.297], [7.275, 3.866, 20.026], [9.104, 9.179, 23.534], [0.354, 8.031, 23.957], [0.354, 10.474, 23.908], [6.999, 9.398, 11.574], [2.137, 5.278, 19.809], [5.457, 8.577, 18.77], [0.114, 6.61, 16.191], [2.212, 6.242, 18.011], [7.41, 1.122, 20.331], [0.426, 9.059, 19.743], [0.352, 5.224, 23.906], [2.104, 3.929, 23.532], [7.31, 7.638, 18.589], [3.857, 6.433, 20.222], [6.452, 0.504, 18.086], [7.353, 10.472, 23.908], [3.95, 0.866, 20.079], [7.281, 6.375, 20.278], [9.105, 5.183, 21.948], [5.549, 3.131, 18.356], [2.104, 10.432, 21.951], [5.604, 5.184, 21.949], [5.604, 2.458, 22.145], [8.635, 6.105, 18.086], [5.604, 3.93, 23.532], [7.353, 6.594, 22.432], [1.591, 3.596, 18.839], [9.36, 3.396, 18.861], [0.29, 6.014, 20.249], [2.104, 2.458, 22.143], [7.542, 4.712, 15.832], [3.853, 2.782, 23.958], [3.853, 1.343, 22.433], [5.553, 4.871, 19.82], [7.354, 8.031, 23.959], [2.102, 5.183, 21.949], [2.104, 9.179, 23.533], [3.763, 3.891, 20.048], [2.707, 8.916, 18.609], [0.352, 6.594, 22.431], [5.604, 9.18, 23.534], [0.352, 1.343, 22.432], [2.103, 7.71, 22.141], [3.853, 10.473, 23.909], [8.936, 8.856, 18.056], [9.612, 4.986, 14.18], [2.015, 10.365, 19.816], [3.379, 3.536, 16.811], [7.352, 1.344, 22.434], [3.853, 6.594, 22.431], [5.839, 10.264, 19.804], [9.472, 0.461, 14.781], [7.284, 7.815, 16.438], [6.15, 10.244, 14.981], [4.912, 4.708, 12.031], [0.692, 8.235, 17.587], [1.625, 4.849, 15.808], [7.528, 4.932, 12.45], [2.036, 1.141, 18.216], [5.579, 5.966, 18.111], [8.613, 2.811, 14.68], [3.98, 0.937, 13.825], [4.0, 7.665, 16.176], [2.713, 6.058, 13.017], [1.419, 1.349, 14.181], [9.52, 9.865, 10.042], [5.492, 4.082, 16.223], [5.624, 7.822, 14.698], [7.987, 10.334, 16.47], [9.231, 0.864, 18.244], [2.414, 8.17, 12.418]]}, "structure_after_r2SCAN": {"cell_angstrom": [10.5, 10.5, 29.0], "elements": "O Si Si O O O Si O O O O Si O Si Si O Si Si O O O Si Si O O O O O O O O O Si O O O Si Si O O O Si O O O O Si O Si O Si O O O O Si O O Si Si O O Si Si O O Si O Si O O O Hf O O Hf O O Hf O O O Hf Hf Hf O O Hf O O Hf O O Hf O O O Hf O O O O O O Hf Hf O O O O O O O O O O O Hf Hf O O O O O O Hf Hf O O Hf O O Hf Hf Hf O O O O Hf O Hf Hf Hf O O O O Y La O O O La O O O O La Y La Y O Y", "tags": "11011110011110101111101110110111100101000000001100000110011111001001000012212211222112212211122211111112211121121222122111212212221122222111122111111111111111111111", "positions_angstrom": [[8.315, 2.376, 16.406], [1.678, 7.894, 9.134], [0.545, 3.571, 8.64], [8.558, 6.38, 9.537], [0.014, 4.613, 9.807], [8.509, 1.11, 10.672], [2.264, 1.464, 10.317], [4.433, 6.752, 5.053], [5.133, 9.379, 5.549], [6.336, 2.794, 14.661], [4.833, 5.504, 9.262], [8.979, 6.091, 12.939], [5.002, 5.662, 14.486], [8.955, 9.348, 6.69], [5.798, 8.52, 11.138], [5.259, 4.156, 5.109], [10.001, 6.089, 10.164], [5.995, 1.365, 14.025], [1.281, 9.481, 13.612], [1.072, 0.571, 10.827], [3.347, 3.706, 13.664], [8.358, 6.497, 7.943], [3.109, 2.115, 13.253], [3.41, 0.7, 9.418], [0.94, 10.307, 16.112], [4.256, 7.725, 7.49], [0.193, 7.355, 9.456], [0.635, 3.388, 16.038], [6.817, 6.023, 7.867], [4.77, 8.571, 12.4], [8.342, 7.296, 13.806], [6.813, 1.432, 12.614], [4.917, 0.138, 9.238], [9.848, 2.943, 7.666], [9.446, 10.3, 7.904], [6.378, 6.998, 11.052], [4.066, 5.213, 5.487], [0.852, 10.739, 14.532], [5.896, 3.523, 7.519], [5.955, 1.586, 5.594], [10.474, 4.151, 5.376], [6.244, 3.152, 5.973], [1.408, 8.662, 7.727], [2.59, 8.597, 5.486], [10.284, 9.016, 5.764], [8.441, 7.936, 7.263], [6.489, 5.37, 11.292], [1.586, 2.582, 9.328], [6.064, 0.06, 6.207], [7.864, 3.404, 5.787], [1.165, 8.214, 6.193], [2.559, 4.74, 5.039], [1.379, 4.453, 7.543], [5.867, 1.036, 10.192], [2.99, 2.119, 11.633], [1.242, 4.994, 5.991], [0.971, 6.608, 6.022], [2.498, 6.516, 9.04], [4.112, 5.136, 13.239], [7.084, 0.711, 11.207], [5.082, 9.082, 9.79], [6.834, 4.386, 10.017], [9.262, 3.897, 6.451], [3.867, 6.323, 8.28], [2.146, 8.686, 10.419], [5.434, 0.229, 7.707], [4.122, 8.143, 5.892], [9.981, 6.499, 11.721], [6.134, 4.733, 8.581], [9.126, 5.378, 7.093], [7.634, 10.082, 6.05], [3.843, 5.244, 7.086], [3.924, 2.859, 18.326], [6.057, 7.976, 21.906], [6.056, 10.699, 21.712], [0.714, 2.477, 17.767], [9.556, 7.975, 21.904], [7.808, 5.489, 23.667], [9.046, 6.597, 15.74], [7.916, 9.323, 19.927], [9.559, 10.699, 21.713], [0.806, 3.049, 23.717], [9.556, 4.196, 23.294], [9.4, 5.374, 19.566], [7.954, 2.577, 18.386], [4.306, 5.49, 23.668], [9.555, 2.725, 21.904], [4.356, 7.689, 17.894], [4.306, 8.298, 23.719], [7.806, 3.048, 23.723], [9.667, 10.378, 19.618], [0.812, 1.374, 20.062], [7.732, 4.149, 19.783], [9.558, 9.446, 23.296], [0.807, 8.298, 23.719], [0.807, 10.74, 23.67], [7.072, 9.53, 11.416], [2.576, 5.53, 19.579], [5.869, 8.856, 18.572], [0.511, 6.958, 15.959], [2.625, 6.52, 17.794], [7.858, 1.403, 20.104], [0.868, 9.346, 19.548], [0.806, 5.49, 23.668], [2.557, 4.196, 23.294], [7.732, 7.932, 18.392], [4.293, 6.704, 19.988], [6.912, 0.768, 17.867], [7.806, 10.738, 23.67], [4.397, 1.142, 19.871], [7.72, 6.643, 20.048], [9.558, 5.449, 21.71], [6.0, 3.393, 18.141], [2.557, 10.698, 21.713], [6.057, 5.45, 21.711], [6.057, 2.725, 21.907], [9.088, 6.413, 17.875], [6.057, 4.196, 23.294], [7.806, 6.861, 22.194], [2.027, 3.848, 18.622], [9.822, 3.687, 18.605], [0.739, 6.281, 20.017], [2.557, 2.724, 21.905], [7.972, 4.985, 15.742], [4.307, 3.049, 23.72], [4.306, 1.609, 22.196], [6.003, 5.144, 19.585], [7.807, 8.298, 23.721], [2.556, 5.45, 21.711], [2.557, 9.446, 23.295], [4.215, 4.169, 19.823], [3.117, 9.194, 18.383], [0.806, 6.86, 22.193], [6.058, 9.446, 23.296], [0.805, 1.61, 22.194], [2.556, 7.976, 21.903], [4.306, 10.74, 23.671], [9.378, 9.123, 17.887], [9.899, 5.297, 14.008], [2.459, 10.649, 19.588], [3.825, 3.834, 16.632], [7.806, 1.61, 22.196], [4.306, 6.861, 22.193], [6.28, 10.549, 19.57], [9.79, 0.768, 14.443], [7.709, 8.126, 16.256], [6.578, 10.58, 14.842], [5.109, 4.881, 11.986], [1.09, 8.524, 17.408], [2.049, 5.165, 15.659], [7.778, 5.153, 12.312], [2.504, 1.408, 17.978], [5.994, 6.243, 17.875], [8.97, 3.105, 14.459], [4.391, 1.221, 13.721], [4.341, 8.008, 15.987], [2.871, 6.179, 13.104], [1.812, 1.531, 14.038], [9.854, 9.97, 10.046], [5.914, 4.395, 16.044], [6.001, 8.223, 14.554], [8.506, 10.611, 16.267], [9.655, 1.156, 18.056], [2.557, 8.268, 12.472]]}, "run_times": ["melt and quench of 2 cells with the learned potential PET-MAD, 64 runs (164 atoms): 2,555 to 6,030 s each on 4 vCPUs (AMD EPYC, Intel Xeon).", "r²SCAN relaxation, 128 runs (164 atoms): 91 to 1,056 s each on 16 vCPUs (AMD EPYC, Intel Xeon).", "HSE06 single point, 4 runs (164 atoms): 394 to 1,043 s each on 16 vCPUs (AMD EPYC, Intel Xeon)."]}